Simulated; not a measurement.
{"formula": "C10H6I2", "space_group": "Cc", "property": "Bader charges", "method": {"name": "r²SCAN+rVV10, with Bader's analysis of the density", "program": "our DFT code", "known_error": "In our tests on over 100 crystals, our DFT code's and VASP's mean charges of an element differed by 0.01 e in the median, and by about 0.3 e at most, in perchlorates, where our DFT code's match a calculation with all the electrons."}, "notes": ["Sites are numbered by element in the order of the structure's list, and are given only where an element's atoms differ by 0.05 e or more.", "A Bader charge is not an oxidation state: in a salt it's usually smaller, and in an alloy it also counts how the atoms share the space.", "Our own script averages the atoms' charges, and gives any maximum of the density on a bond between two like atoms of a non-metal or metalloid to those atoms.", "The values leave out spin–orbit coupling."], "caution": "The crystal's structure or ground state is in some doubt; see the notes after the results.", "structure": {"cell": {"a": 7.44, "b": 23.737, "c": 5.518, "beta": 97.15}, "sites": [["C", "4a", 0, 0.0546, 0], ["C", "4a", 0.0104, 0.1305, 0.3218], ["C", "4a", 0.0565, 0.3468, 0.4522], ["C", "4a", 0.1599, 0.0623, 0.8981], ["C", "4a", 0.1726, 0.1583, 0.3009], ["C", "4a", 0.2942, 0.1022, 0.9554], ["C", "4a", 0.299, 0.1477, 0.1421], ["C", "4a", 0.4348, 0.4151, 0.6868], ["C", "4a", 0.455, 0.1077, 0.8482], ["C", "4a", 0.4619, 0.1771, 0.1301], ["H", "4a", 0.1858, 0.3327, 0.4047], ["H", "4a", 0.1838, 0.0328, 0.7543], ["H", "4a", 0.2053, 0.1931, 0.427], ["H", "4a", 0.3042, 0.4289, 0.7336], ["H", "4a", 0.4147, 0.4797, 0.424], ["H", "4a", 0.4325, 0.3532, 0.9603], ["I", "4a", 0.0323, 0.4456, 0.0804], ["I", "4a", 0.0579, 0.2561, 0.8518]], "relaxed_in": "r²SCAN+rVV10", "starting_structure": "a measured one from the Crystallography Open Database"}, "values": {"mean_charges_e": {"C": -0.07, "H": 0.07, "I": 0.14}, "charges_of_unlike_sites_e": {"C1": -0.02, "C2": -0.01, "C3": -0.01, "C4": -0.03, "C5": -0.04, "C6": 0.0, "C7": -0.01, "C8": -0.04, "C9": -0.27, "C10": -0.27}, "mean_basin_volumes_Å3": {"C": 11.1, "H": 6.7, "I": 44.7}}, "ground_state": {"method": "r²SCAN+rVV10", "program": "our DFT code", "energy_above_hull_meV_per_atom": 269, "magnetic_order": "none"}, "notes_on_the_results": {"notes": ["The remaining notes are on the crystal's structure and ground state.", "In our tests on crystals of molecules, so narrow a gap in r²SCAN+rVV10 was typically 25 to 40% narrower than HSE06's, which may itself be too narrow."]}, "run_times": {"this_property": ["Our DFT code, r²SCAN+rVV10 single point with Bader charges (36 atoms, 80 k-points): 35 s on 16 vCPUs (AMD EPYC)."]}}